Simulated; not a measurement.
{"what": "the Si 2p and O 1s XPS lines at a defect", "defect": "a vacancy of N", "place": "1.9 Å into the amorphous Si₄O₅N₂ from interface 2, Si(001) under Si₄O₅N₂", "stack": "Si₄O₅N₂ on Si(001)", "series": ["XPS lines: the N vacancy in a stack of Si₄O₅N₂ on Si(001), by its depth at interface 2, Si(001) under Si₄O₅N₂"], "model": "The clean cell has 236 atoms and is 11.5 × 11.5 Å in the plane. It repeats 18 Å of Si and 11 Å of amorphous Si₄O₅N₂, with no vacuum. In the plane the Si has r²SCAN's lattice constant (a = 5.444 Å). The film is one small, fully bonded network of about 2.4 g/cm³, which stands in for the glass. The channel's atoms with one, two and three bonds to O or N number 4, 4 and 1 at interface 1, and 4, 5 and 3 at interface 2. The cell is one of 48 networks that were annealed by switching bonds under a model of springs, with six H atoms on chosen sorts of site. The learned potential PET-MAD relaxed the lowest, and r²SCAN chose among eight for a low energy, a clean gap, a small field in the channel and a usual density. The cell was aged until 47 anneals and pushes with PET-MAD proposed nothing that r²SCAN put 0.01 eV lower. r²SCAN then relaxed its atoms and its period. A real interface has many local structures, and this is only one.", "method": "XPS binding energies by ΔSCF in VASP 6.6.1, with plane waves to 420 eV and PAW potentials, in the screened hybrid HSE06, the meta-GGA r²SCAN and the GGA PBEsol, each self-consistent. A binding energy is the total energy with one core electron taken from one atom, less the ground state's, with the atoms held. The valence electrons relax about the hole. The hole is spherical and has no spin, and the other core electrons are frozen, so there are no multiplets, spin–orbit splittings, satellites or widths. The structures were relaxed beforehand in our DFT code's HSE06. The runs have the one k-point (¼, ¼, ¼). The electron leaves the cell, and the hole's periodic images are removed by this study's own solution of Komsa and Pasquarello's model, with the layers' calculated optical permittivities. That leaves a lone hole at its nearest interface, with the thick layer on each side going on for ever, and with any layer of under 8.5 Å between them as it is. No layer has free carriers. The defect has the lowest form that a search found near its site, from starts that were built by rule or proposed by learned potentials. It's named as it was built, and its bonds show what it became. Only a few of the added and near atoms have a hole. Most near ones were picked for a bond to an added atom or for the largest change of their potential in our DFT code, so they aren't typical. Each charge has the spin that a search for lower electronic states found in our DFT code, and keeps it with the hole. Of the charges that stayed at the defect, those given are up to three that HSE06 has lowest as the Fermi level crosses the gap of Si, with the one at its top, and the neutral one of a bare O vacancy. None under −4 was tried, and those over +4 only for some impurities and added protons. The defect's own images are removed by that model too, with static permittivities, and its cell is lined up with the clean stack at the far atoms. The PAW files are H, N, O and Si_GW. VASP's warning from BRMIX comes once, as a charged cell's run starts from neutral atoms' densities, and is harmless there. Where mixing didn't settle, a run went on by direct minimisation, and any error from FEXCP is that first try's.", "known_errors": "Against measurements, this study's HSE06 values (r²SCAN's at metals) were off on average by 0.32 eV (28.4%) in 55 shifts of atoms at interfaces or defects (with the right sign in 50 of the 51 of 0.3 eV or more), 0.33 eV (12.1%) in 16 shifts between layers (with the right sign in 16 of the 16 of 0.3 eV or more) and 0.42 eV (42% of a typical shift of 1 eV) in 38 lines counted from another element's or from a metal's Fermi level. Our marks are 25% with nine right signs in ten for each of the first two groups, and 0.5 eV for the third. By those, the first misses. Without GeO₂'s values, whose miss led us to change Ge's PAW file, the first group was 0.29 eV (26.6%) off, and the first misses. 49 more measured values have no calculated one. A measured peak's assignment to a bonding is itself often inferred, and some were measured on another shell, as Ga's and Ge's 3d. Of the shifts in the first two groups, Si's 36 were 0.20 eV (10.8%) off; O's 12 were 0.50 eV (32.1%) off. As a test of the frozen core, HSE06's shifts between gas molecules were set against all-electron ΔSCF in PySCF: Si 2p was, on average over 5 shifts, 0.26 eV (12%) too large; O 1s was, on average over 15 shifts, 0.02 eV (1%) off. In r²SCAN, a cell of twice the area moved six shifts in three clean stacks by up to 0.04 eV (4% of a shift of 1 eV), and a 4 × 4 mesh of k-points by up to 0.01. A shift between two layers includes this model's interface dipole. Its error can only be judged from the band offsets, which have the functional's own error too. Over this study's defects the size checks average 0.02, 0.03 and 0.07 eV at charges 0, ±1 and ±2 (about 9, 3 and 6% of the initial-state changes), though far-reaching forms have none. At ±3 and ±4, where few have one, the correction for the defect's images averages 0.4 eV (25%). No higher charge has one, so those are the least sure. ", "notes": ["With the defect in charge +1, a neighbouring O has moved into the vacant site; O235 lies 2.6 Å from its own site in the clean stack; O235 has moved onto the site of N123."], "conventions": "A shift is positive where the binding energy is higher, and counts from a layer's mean line in the clean stack: Si 2p from that of the Si and O 1s from that of the amorphous Si₄O₅N₂. A mean line is that of the layer's regular inner atoms, with their mean initial state and the mean screening of up to three of them. A shift's initial-state part is that of the core's Kohn–Sham level in the ground state, and its final-state part is the rest, which comes from how the hole is screened. Each binding energy is calculated as a difference from the same line in a gas, and put on an absolute scale by the measured Si 2p at 107.3 eV in SiH₄ (as given in Ozaki, arXiv:1607.05544, 2016) and O 1s at 539.9 eV in H₂O (as given in Huang, J. Chem. Theory Comput., 20, 7990, 2024). A shift uses no measured value. The valence edge of Si is its bulk's, at the layer's middle in the clean stack, in each functional's own bands, and a crystal's includes spin–orbit coupling. Its distance from this cell's last filled level is our DFT code's, with r²SCAN's for PBEsol. A measurement from the Fermi level is higher by that level's height over the edge. An IAO charge is an atom's charge in our DFT code's intrinsic atomic orbitals, in HSE06, without the hole. Atoms keep their numbers in the clean stack. A depth counts from the plane that divides two layers, which an interface's own atoms can lie on either side of. Both interfaces are Si(001) under Si₄O₅N₂. Added atoms follow the last. A change is an atom's binding energy with the defect, less its own in the clean stack. Places in Å count from the defect's centre, with z across the layers. A size check is what a cell of twice the area, relaxed again, would add to a line's initial-state part, going by the potential at that atom in our DFT code's HSE06. The values don't include it.", "mean_lines_of_the_clean_stack": [{"line": "Si 2p", "layer": "Si", "inner_atoms": 81, "of_which_a_hole_counts_in_the_mean": 1, "shift_eV": "the zero", "Si 2p binding energy from the valence edge of Si, eV": {"HSE06": 99.16, "r²SCAN": 99.3, "PBEsol": 99.62}, "standard_deviation_of_their_initial_state_shifts_in_PBEsol_eV": 0.12, "slope_of_the_layer's_initial_state_shifts_along_z_in_PBEsol_eV_per_nm": 0.03, "part of the line that is screening by the other layers, in the continuum model, eV": 0.02}, {"line": "Si 2p", "layer": "amorphous Si₄O₅N₂", "inner_atoms": 14, "of_which_a_hole_counts_in_the_mean": 3, "shift_eV": {"HSE06": 3.64, "r²SCAN": 3.76, "PBEsol": 3.39}, "Si 2p binding energy from the valence edge of Si, eV": {"HSE06": 102.8, "r²SCAN": 103.06, "PBEsol": 103.01}, "standard_deviation_of_their_initial_state_shifts_in_PBEsol_eV": 0.24, "slope_of_the_layer's_initial_state_shifts_along_z_in_PBEsol_eV_per_nm": -0.26, "part of the line that is screening by the other layers, in the continuum model, eV": -0.2}, {"line": "O 1s", "layer": "amorphous Si₄O₅N₂", "inner_atoms": 17, "of_which_a_hole_counts_in_the_mean": 3, "shift_eV": "the zero", "O 1s binding energy from the valence edge of Si, eV": {"HSE06": 532.01, "r²SCAN": 532.35, "PBEsol": 532.5}, "standard_deviation_of_their_initial_state_shifts_in_PBEsol_eV": 0.14, "slope_of_the_layer's_initial_state_shifts_along_z_in_PBEsol_eV_per_nm": -0.26, "part of the line that is screening by the other layers, in the continuum model, eV": -0.19}], "the_same_atoms_in_the_clean_stack": [{"atom": "Si172", "place": "1.4 Å into the amorphous Si₄O₅N₂ from interface 2", "bonds_angstrom": {"O214": 1.624, "O233": 1.625, "N123": 1.696, "N133": 1.716}, "iao_charge": 1.65, "Si 2p shift, eV": {"HSE06": 2.74, "r²SCAN": 2.85, "PBEsol": 2.52}, "parts_of_PBEsol's_shift_eV": {"initial_state": 0.9, "final_state": 1.62}}, {"atom": "O235", "place": "4.4 Å into the amorphous Si₄O₅N₂ from interface 2", "bonds_angstrom": {"Si151": 1.622, "Si173": 1.63}, "bond_angles_degrees": [137], "iao_charge": -0.9, "O 1s shift, eV": {"HSE06": -0.39, "r²SCAN": -0.39, "PBEsol": -0.38}, "parts_of_PBEsol's_shift_eV": {"initial_state": -0.19, "final_state": -0.19}}, {"atom": "Si162", "place": "0.9 Å into the amorphous Si₄O₅N₂ from interface 2", "bonds_angstrom": {"O221": 1.622, "O234": 1.64, "N123": 1.718, "Si8": 2.321}, "iao_charge": 1.29, "Si 2p shift, eV": {"HSE06": 1.91, "r²SCAN": 1.99, "PBEsol": 1.73}, "parts_of_PBEsol's_shift_eV": {"initial_state": 0.56, "final_state": 1.17}}], "with_the_defect": [{"charge": "+1", "net_spin_moment_mu_B": 0, "Fermi levels at which our DFT code's HSE06 has it lowest of the charges that stayed at the defect, in eV over the valence edge of Si where that layer comes nearest, in a gap of 1.13 eV": [0.0, 1.13], "place": "1.9 Å into the amorphous Si₄O₅N₂ from interface 2", "new_bonds_angstrom": {"Si151–Si173": 2.52, "Si162–O235": 1.78, "Si172–O235": 1.73}, "broken_bonds_angstrom": {"Si173–O235": 3.5}, "atoms_with_a_hole": [{"atom": "Si172", "which": "1.8 Å from the defect's centre", "place": "1.4 Å into the amorphous Si₄O₅N₂ from interface 2", "bonds_angstrom": {"O233": 1.594, "O214": 1.6, "N133": 1.684, "O235": 1.726}, "iao_charge": 1.72, "Si 2p shift, eV": {"HSE06": 4.24, "r²SCAN": 4.32, "PBEsol": 3.88}, "parts_of_PBEsol's_shift_eV": {"initial_state": 2.22, "final_state": 1.66}, "change_eV": {"HSE06": 1.5, "r²SCAN": 1.47, "PBEsol": 1.36}, "parts_of_PBEsol's_change_eV": {"initial_state": 1.31, "final_state": 0.05}, "size_check_eV": 0.0}, {"atom": "O235", "which": "0.2 Å from the defect's centre", "place": "2.0 Å into the amorphous Si₄O₅N₂ from interface 2", "bonds_angstrom": {"Si172": 1.726, "Si162": 1.782, "Si151": 1.796}, "bond_angles_degrees": [114, 117, 124], "iao_charge": -0.82, "O 1s shift, eV": {"HSE06": 1.6, "r²SCAN": 1.56, "PBEsol": 1.45}, "parts_of_PBEsol's_shift_eV": {"initial_state": 2.1, "final_state": -0.65}, "change_eV": {"HSE06": 1.99, "r²SCAN": 1.95, "PBEsol": 1.83}, "parts_of_PBEsol's_change_eV": {"initial_state": 2.29, "final_state": -0.46}, "size_check_eV": 0.01}, {"atom": "Si162", "which": "1.7 Å from the defect's centre", "place": "0.9 Å into the amorphous Si₄O₅N₂ from interface 2", "bonds_angstrom": {"O221": 1.591, "O234": 1.614, "O235": 1.782, "Si8": 2.322}, "iao_charge": 1.33, "Si 2p shift, eV": {"HSE06": 3.35, "r²SCAN": 3.39, "PBEsol": 3.02}, "parts_of_PBEsol's_shift_eV": {"initial_state": 1.82, "final_state": 1.2}, "change_eV": {"HSE06": 1.44, "r²SCAN": 1.4, "PBEsol": 1.29}, "parts_of_PBEsol's_change_eV": {"initial_state": 1.26, "final_state": 0.03}, "size_check_eV": 0.01}], "near_atoms_angstrom": {"O235": [0.12, 0.07, -0.11], "Si162": [-1.17, 0.64, 0.98], "Si172": [1.71, 0.36, 0.49], "Si151": [-0.29, -0.02, -1.85], "O221": [-2.4, -0.19, 0.41], "O234": [-1.29, 2.19, 0.56], "O233": [1.5, 0.55, 2.06], "N145": [-1.53, -1.23, -1.8], "O214": [2.03, 1.77, -0.2], "N124": [-1.0, 1.61, -2.04], "N133": [2.69, -0.93, 0.07], "Si8": [0.08, 0.73, 2.94], "O201": [1.01, -2.51, 1.38], "Si153": [-2.97, -1.06, -0.85], "Si158": [-1.77, 2.68, -0.92], "Si168": [2.29, -2.57, 0.43], "O193": [-1.41, -2.77, 1.55]}, "PBEsol's initial-state changes of the near atoms' lines, with no hole, eV": {"O235 1s": 2.29, "Si162 2p": 1.26, "Si172 2p": 1.31, "Si151 2p": 1.27, "O221 1s": 0.78, "O234 1s": 0.8, "O233 1s": 0.82, "N145 1s": 0.92, "O214 1s": 0.84, "N124 1s": 0.62, "N133 1s": 0.7, "Si8 2p": 0.67, "O201 1s": 0.48, "Si153 2p": 0.72, "Si158 2p": 0.53, "Si168 2p": 0.46, "O193 1s": 0.33}}], "agreement_of_the_functionals_on_the_changes": {"margin": 0.1, "all methods": {"on_each_atom's_sign": {"agree": 3, "disagree": 0}, "on_each_pair's_order": {"agree": 2, "disagree": 0, "too_close_to_tell": 1}}, "r²SCAN against HSE06": {"on_each_atom's_sign": {"agree": 3, "disagree": 0}, "on_each_pair's_order": {"agree": 2, "disagree": 0, "too_close_to_tell": 1}, "mean_difference": -0.0367, "mean_absolute_difference_as_percent_of_the_mean_size": 2.2, "mean_absolute_difference_in_changes_between_atoms_as_percent_of_their_mean_size": 1.8}, "PBEsol against HSE06": {"on_each_atom's_sign": {"agree": 3, "disagree": 0}, "on_each_pair's_order": {"agree": 2, "disagree": 0, "too_close_to_tell": 1}, "mean_difference": -0.15, "mean_absolute_difference_as_percent_of_the_mean_size": 9.1, "mean_absolute_difference_in_changes_between_atoms_as_percent_of_their_mean_size": 3.6}}, "median minutes for one hole on 32 CPUs, with each functional starting from the last one's orbitals": {"PBEsol": 2.5, "r²SCAN": 3.1, "HSE06": 13.3}, "run_times": ["single points of the ground state in VASP, in PBEsol, then r²SCAN, then HSE06, 2 runs (235 to 236 atoms): 1,258 to 1,782 s each on 32 vCPUs (AMD EPYC, Intel Xeon).", "single points with a core hole in VASP, in PBEsol, then r²SCAN, then HSE06, 13 runs (235 to 236 atoms): 923 to 1,903 s each on 32 vCPUs (AMD EPYC, Intel Xeon)."]}